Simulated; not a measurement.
{"formula": "Gd2V2O7", "space_group": "P-1", "property": "relaxed structure and formation energy", "method": {"name": "r²SCAN+U (U = 1 eV on V)", "program": "dft", "known_error": "On oxides and halides with a U in our tests, it missed measured formation enthalpies by 0.03 eV per atom and volumes by 1% on average. Its competing phases and elements may have used any of our builds. Put on one zero, their energies agreed within 0.13 meV per atom in nine of ten, but about one magnetic run in fifty ended in another state."}, "notes": ["The hull is built from a list of measured and predicted phases of these elements, in the same method. Most of those were relaxed by a learned potential and then loosely by DFT, which in a few left the potential's cell as it was.", "The energies of the metals with a U, and of O₂, F₂ and Cl₂, each have a shift that is fitted to measured formation enthalpies.", "A label such as Gd1 counts that element's sites, in the structure's order.", "The formation energy is relative to ferromagnetic hcp Gd, V's fitted energy and O₂'s fitted energy.", "In our tests on oxides, the gap in r²SCAN with a U missed measured ones by 0.5 eV on average, and was about as often too wide as too narrow.", "r²SCAN+U can choose the wrong magnetic order, or give one to a crystal that really has none."], "caution": "Some of these results are doubtful; see the notes after them.", "structure": {"cell": {"a": 6.733, "b": 6.869, "c": 6.933, "alpha": 87.02, "beta": 63.43, "gamma": 85.34}, "sites": [["Gd", "2i", 0.2224, 0.4093, 0.2227], ["Gd", "2i", 0.2437, 0.8452, 0.828], ["V", "2i", 0.2242, 0.9274, 0.3469], ["V", "2i", 0.3111, 0.3368, 0.7076], ["O", "2i", 0.0195, 0.8854, 0.6382], ["O", "2i", 0.1408, 0.1819, 0.9313], ["O", "2i", 0.1528, 0.4633, 0.5912], ["O", "2i", 0.2327, 0.7594, 0.1743], ["O", "2i", 0.3791, 0.5154, 0.8524], ["O", "2i", 0.403, 0.1312, 0.236], ["O", "2i", 0.4451, 0.8099, 0.445]], "relaxed_in": "r²SCAN+U (U = 1 eV on V)", "before_relaxation": {"source": "a calculated one from the Alexandria database", "space_group": "P-1", "cell": {"a": 6.898, "b": 7.036, "c": 7.073, "alpha": 83.95, "beta": 62.19, "gamma": 83.38}, "sites": [["Gd", "2i", 0.2252, 0.4198, 0.2418], ["Gd", "2i", 0.24, 0.8385, 0.8287], ["V", "2i", 0.2265, 0.9301, 0.347], ["V", "2i", 0.3068, 0.3355, 0.7179], ["O", "2i", 0.0145, 0.8768, 0.6413], ["O", "2i", 0.1379, 0.158, 0.9101], ["O", "2i", 0.1455, 0.4624, 0.5961], ["O", "2i", 0.2413, 0.7647, 0.1738], ["O", "2i", 0.3607, 0.509, 0.8667], ["O", "2i", 0.4042, 0.1364, 0.2484], ["O", "2i", 0.4378, 0.795, 0.4499]]}}, "values": {"formation_energy_eV_per_atom": -3.125, "energy_above_hull_meV_per_atom": 80, "band_gap_eV": 1.11, "gap_is_direct": false, "least_direct_gap_eV": 1.14, "density_g_per_cm3": 6.14, "volume_Å3_per_atom": 12.99, "magnetic_order": "ferrimagnetic", "kind_of_order_is_decided_in_this_method": false, "net_moment_μB_per_formula_unit": 9.0, "dimensions_of_bonding": 3, "is_polar": false, "nearest_neighbours_Å": {"V–O": 1.68, "Gd–O": 2.2}, "neighbours": {"Gd1": "8 O at 2.20 to 2.88 Å", "Gd2": "7 O at 2.23 to 2.41 Å [1 more O at 3.22 Å]", "V1": "5 O at 1.68 to 1.99 Å", "V2": "4 O at 1.76 to 1.83 Å [VO₄ tetrahedron, angles 100 to 122°]", "O1": "2 V at 1.89 and 1.97 Å (99° apart) and 2 Gd at 2.40 and 2.57 Å", "O2": "1 V at 1.81 Å and 3 Gd (1 at 2.39, 1 at 2.41 and 1 at 2.88 Å)", "O3, O4 and O6": "1 V at 1.68 to 1.83 Å and 2 Gd at 2.20 to 2.43 Å", "O5": "1 V at 1.83 Å and 3 Gd (2 at 2.40 and 1 at 2.59 Å)", "O7": "2 V at 1.77 and 1.99 Å (127° apart) and 1 Gd at 2.40 Å"}, "shortest_distances_of_other_pairs_Å": {"V–V": 2.94, "Gd–V": 3.38, "Gd–Gd": 3.66}, "lowest_mixture_of_other_formulas": [{"formula": "GdVO4", "space_group": "I4_1/amd", "share_of_atoms": 0.545, "formation_energy_eV_per_atom": -3.179, "structure_is_from": "the Materials Project"}, {"formula": "GdVO3", "space_group": "Pnma", "share_of_atoms": 0.455, "formation_energy_eV_per_atom": -3.236, "structure_is_from": "the Materials Project"}], "energy_above_that_mixture_meV_per_atom": 80}, "notes_on_the_results": {"notes": ["A learned potential took the relaxation's first steps, and DFT finished it. Its relaxation looked for no distortion of lower symmetry, except any that an order of spins or orbitals brings. A separate calculation of its harmonic phonons, in the same method, gave an imaginary mode. That may mean that the crystal would distort at 0 K, but in a metal or a magnet it can also be only an error of that calculation. These values are for the structure as given.", "Through its 8 O, Gd1 shares edges with 5 Gd and 2 V, and corners with 1 Gd and 5 V. Through its 7 O, Gd2 shares edges with 4 Gd and 1 V, and corners with 1 Gd and 7 V. Through its 5 O, V1 shares edges with 2 Gd and 1 V, and corners with 5 Gd and 1 V (V–O–V 127°). Through its 4 O, V2 shares an edge with 1 Gd, and corners with 7 Gd and 1 V (V–O–V 127°).", "Another structure of this formula, one from the Materials Project in space group Fd-3m, lies 18 meV per atom below the crystal. That structure has a formation energy of −3.144 eV per atom and 11.7 Å³ per atom, and is listed with 22 atoms in its primitive cell. On its own mesh of k-points, that structure's gap is 0.4 eV in r²SCAN+U (a full calculation may find another magnetic order, and a gap that differs by about 1 eV).", "The magnetic order is undecided, since the lowest states are too close to rank with confidence.", "The gap depends on the order: in r²SCAN+U and on the same k-points, another state, with opposed spins and no net moment, has a gap that is 0.12 eV wider.", "Occupations of the d shells' natural orbitals, out of 1 for each spin, with U = 1 eV on V: V1, majority 0.97, 0.35, 0.31, 0.28, 0.23 and minority 0.29, 0.27, 0.25, 0.19, 0.10; V2, majority 0.98, 0.33, 0.29, 0.28, 0.27 and minority 0.28, 0.26, 0.25, 0.20, 0.14.", "The electrons with a U may settle in several states, and this is the lowest that a search found in this cell.", "The band gap is indirect, from a point near k = (0.44, −0.27, 0.44) to the zone-boundary point k = (0, 0.5, 0.5). Both edges of the gap belong to the majority spin. The least direct gap within one spin lies at the zone-boundary point k = (0, 0.5, 0.5). Here k is in the reciprocal axes of the conventional cell."]}, "run_times": {"relaxation_and_ground_state": ["The learned potential PET-OMat, first guess at the structure, which DFT may not use (22 atoms): 13 s on 4 vCPUs (Intel Xeon).", "r²SCAN+U single point, 4 runs (22 atoms, spin-polarised): from 25 s (36 k-points) to 79 s (3×3×3 k-mesh, light settings) on 4 vCPUs, summing to 3.1 min.", "r²SCAN+U single point, 55 runs (spin-polarised): from 10 s (22 atoms, 36 k-points, light settings) to 64 s (22 atoms, 180 k-points) on 16 vCPUs, summing to 19 min.", "r²SCAN+U single point, 2 runs (spin-polarised): 5 s (22 atoms, 180 k-points) and 5 s (44 atoms, 90 k-points) on one H100 GPU.", "r²SCAN+U search for the lowest filling of the orbitals (22 atoms, 12 k-points, spin-polarised, light settings): 3.3 min on 4 vCPUs (Intel Xeon 6975P-C).", "r²SCAN+U search for the lowest filling of the orbitals (22 atoms, 12 k-points, spin-polarised, light settings): 24 s on 16 vCPUs (Intel Xeon).", "r²SCAN+U relaxation (22 atoms, 72 k-points, spin-polarised, 9 steps): 7 s on one H100 GPU.", "r²SCAN+U single point with band energies (22 atoms, 180 k-points, bands at 125 k-points, spin-polarised): 7 s on one H100 GPU.", "r²SCAN+U single point with band energies (22 atoms, 180 k-points, bands at 23 k-points, spin-polarised): 60 s on 16 vCPUs (AMD EPYC).", "Together these used 5.8 vCPU-hours and 24 s of an H100."]}}